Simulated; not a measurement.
{"fragment": "Hf(CpH)(NH2)Cl", "formula": "HfC5H8NCl", "abbreviations": {"CpH": "cyclopentadiene, C5H6"}, "face": "HfN(100)", "about": "Part of a network of reactions for the thermal atomic layer deposition of HfN on itself. The slab was cut from the crystal at rev-vdW-DF2's lattice (a = 4.529 Å), and is 6.9 Å thick, with its lowest 50% of atoms held and Hf and N outermost. In rev-vdW-DF2 it had the lowest surface energy of 6 endings with the film's own formula, of 6 low-index faces that aren't polar, each in its smallest cell. In rev-vdW-DF2's tests of this slab with Cl, CO and an adatom, a finer k-mesh than the energies' moved an energy of adsorption by up to 0.02 eV (1.1%), a wider cell (where the site was the same) by 0.01 eV (0.6%), and more held layers by 0.07 eV (3.0%), where the percentages are of those energies' mean size. Its low work function can bring the program's warning of density in the vacuum, but 7.5 Å more vacuum moved the energies of NH₃, NH₂ and Br by at most 0.001 eV (0.1% of their binding). Vibrations are taken on a rigid slab, so by the reduced mass the stretch of a bond to one of its N, other than H's, can be a quarter or more too low.", "method": "Plane-wave PAW DFT. rev-vdW-DF2 made the structures and vibrations, from starts that learned potentials proposed, and r²SCAN+rVV10, optB88-vdW and RPBE are single points on those structures. optB88-vdW is close kin to rev-vdW-DF2, so their agreement shows little, and RPBE has no dispersion, so it binds large fragments too weakly. A star marks what is adsorbed. Each fragment is alone in its cell on a clean face, where a film that grows is crowded and rough. Energies are electronic, with no zero-point energy unless they say so. The slab is Hf40N40, with its lowest 40 atoms held, in a cell of 1.03 nm² by 25 Å, with a dipole correction. Its k-mesh is 2×2 shifted for structures and 3×3 for energies, which are extrapolated from a Gaussian smearing of 0.2 eV. Each energy had a search for lower electronic states. rev-vdW-DF2's also tested for a magnet, and the other methods have spin only where it found one. Free molecules and solids were relaxed in rev-vdW-DF2 too, in cells and meshes of their own, and each method has one cutoff for them and the slab. Atoms count as bonded within 1.22 times the sum of their covalent radii plus 0.1 Å, and hollows of different stacking aren't told apart. Wavenumbers are with the slab held still, so by the reduced mass the stretch of a bond to one of its atoms is too low, by up to about half where that atom is much the lighter.", "search": "The learned potential PET-MAD relaxed 112 starts, which were made by docking it at random sites. It then tried 96 changes to the lowest. Another learned potential relaxed 144 more starts. DFT relaxed 5 of the proposed structures.", "known_errors": ["Against 9 binding energies of H, O and small molecules on Ru, Rh and Ir, derived from measurements, the mean absolute error was 0.33 eV (29% of the mean size) in rev-vdW-DF2, 0.49 (43%) in r²SCAN+rVV10, 0.33 (29%) in optB88-vdW and 0.29 (25%) in RPBE. In rev-vdW-DF2, all of them were too strong. RPBE's error is mostly that of NH₃ and two alkanes, which it binds too weakly or not at all. In rev-vdW-DF2, 7 differences between them of over 0.2 eV (0.61 on average) were 25% off, and 100% had the right sign. So rev-vdW-DF2 missed our pass mark (0.2 eV and 25%, with differences under 50% off and 85% right in sign). Trends between faces are barely tested. No measured case had a halogen, a precursor or a large ligand, or was on Mo or a compound.", "In all 26 whole reactions that were checked against tabulated enthalpies (of metal halides, carbonyls and RuO₄), all four methods put the way from the gaseous precursor to the film too far uphill, by a mean 1.6 to 1.9 eV a molecule (47% to 57% of the mean size). Their spread doesn't show this error, and how it's shared among the steps is unknown.", "A random 75 early fragments were searched again, about three times as hard and from another seed. In rev-vdW-DF2 that found a state over 0.1 eV lower (3% of a mean formation energy) in 6 of them, by at most 0.8 eV. The larger ones among them had had about 50 to 65 starts on PET-MAD, where later ones have 112."], "first_starts_that_became_something_else_on_PET-MAD": {"HfH(cyclo[CCHCH2CHCH])(NH2)Cl*": 2}, "formation_energy_eV": {"reaction": "Hf(solid) + 5 CH4(g) + HCl(g) + NH3(g) → Hf(CpH)(NH2)Cl* + 8 H2(g)", "rev-vdW-DF2": 0.38, "r²SCAN+rVV10": 0.42, "optB88-vdW": 0.07, "RPBE": 2.85, "range": "2.78 eV, 299% of their mean size (0.35 eV without RPBE)", "signs": "agree"}, "in_rev-vdW-DF2": {"bonded": "Hf to 4 Hf and 1 N; C to 1 Hf; Cl to 1 Hf; N to 1 Hf", "bonds_to_the_slab_Å": {"Hf1–N(s)": [2.15], "Hf1–Hf(s)": [3.13, 3.15, 3.18, 3.19], "C6–Hf(s)": [2.53], "Cl13–Hf(s)": [2.66], "N14–Hf(s)": [2.25]}, "own_bonds_Å": {"Hf1–C2": 2.45, "Hf1–C4": 2.29, "C2–C4": 1.44, "Hf1–C6": 2.33, "C4–C6": 1.54, "C6–C8": 1.55, "Hf1–C11": 2.55, "C2–C11": 1.4, "C8–C11": 1.52, "Hf1–Cl13": 2.51, "Hf1–N14": 2.22}, "bader_charge_e": -0.68, "bader_charges_e": {"Hf1": 1.85, "C2": -0.14, "C4": -0.36, "C6": -0.49, "C8": 0.06, "C11": -0.2, "Cl13": -0.73, "N14": -1.31}, "work_function_eV": {"clean": 2.87, "with_it": 3.14}, "d_band_centre_of_the_bonded_atoms_when_clean_eV": 1.44, "largest_move_of_a_slab_atom_Å": 0.15, "wavenumbers_cm-1": "36 68 74 77 124 136 142 146 171 196 264 266 345 367 426 449 494 553 619 624 652 674 705 779 824 873 890 927 956 1012 1019 1063 1096 1116 1202 1249 1331 1423 1455 1488 2776 2886 2922 3031 3079 3105 3341 3423", "poses_and_their_eV_above_it_on_the_structures_mesh": [["Hf to 4 Hf and 1 N; C to 1 Hf; Cl to 1 Hf; N to 1 Hf", 0.0], ["Hf to 4 Hf and 1 N; C to 1 Hf; Cl to 1 Hf; N to 1 Hf", 0.05], ["Hf to 4 Hf and 1 N; C to 1 Hf; Cl to 1 Hf; N to 1 Hf", 0.39]], "structure_Å": "Hf1 0.00 0.00 2.14; C2 1.54 -0.03 4.05; H3 1.70 -0.99 4.53; C4 2.15 0.37 2.81; H5 3.16 0.08 2.51; C6 1.52 1.74 2.47; H7 2.26 2.44 2.05; C8 0.89 2.24 3.78; H9 -0.01 2.87 3.61; H10 1.58 2.85 4.41; C11 0.58 0.91 4.45; H12 -0.04 0.80 5.34; Cl13 -1.00 -2.25 2.61; N14 -1.91 1.12 2.24; H15 -1.88 2.05 2.68; H16 -2.63 0.59 2.74; Hf(s) 2.10 -0.97 -0.06; Hf(s) -1.01 -2.02 -0.04; Hf(s) 1.06 2.12 0.01; Hf(s) -2.03 1.09 -0.01; N(s) 0.01 0.06 -0.02"}, "run_times": ["a search for a fragment's poses with the learned potential PET-MAD (96 atoms): 717 s on 16 vCPUs (AMD EPYC).", "relaxations with a learned potential, and not DFT (96 atoms): 22 s on one shared H100.", "rev-vdW-DF2 relaxation of a slab, 6 runs (80 to 96 atoms): 41 to 1,121 s each on 16 vCPUs (AMD EPYC, Intel Xeon).", "rev-vdW-DF2 single point on a slab, with a search for lower electronic states, 3 runs (80 to 96 atoms): 50 to 1,149 s each on 16 vCPUs (AMD EPYC, Intel Xeon).", "r²SCAN+rVV10 single point on a slab, with a search for lower electronic states, 2 runs (80 to 96 atoms): 185 to 545 s each on 16 vCPUs (AMD EPYC, Intel Xeon).", "optB88-vdW single point on a slab, with a search for lower electronic states, 2 runs (80 to 96 atoms): 68 to 283 s each on 16 vCPUs (AMD EPYC, Intel Xeon).", "RPBE single point on a slab, with a search for lower electronic states, 2 runs (80 to 96 atoms): 60 to 129 s each on 16 vCPUs (AMD EPYC, Intel Xeon).", "rev-vdW-DF2 force constants of an adsorbate by finite differences in the DFT code, 3 runs (96 atoms): 562 to 926 s each on 16 vCPUs (AMD EPYC)."]}